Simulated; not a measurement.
{"formula": "Ba3SrSi2O8", "space_group": "P-3m1", "property": "electronic permittivity and Born charges", "method": {"name": "HSE06 perturbation theory, with the ions held, on the structure from r²SCAN", "program": "dft", "known_error": "In our tests of HSE06 on 19 crystals without moments, the electronic permittivity was typically 2% from the measured one, and at worst 35% too low."}, "notes": ["The indices and the reflectance, at normal incidence, hold well below the gap and above the vibrations, and the polarisability is by Clausius and Mossotti's relation. A single permittivity is a mean over directions, and the single index and the reflectance follow from the mean electronic permittivity. The principal indices are listed lowest first, and the birefringence is their spread.", "Tensors have x along a and y in the plane of a and b, and a Born tensor is that of the atom at its site's listed position, with a row for each direction of the field. An element's sites are numbered in the structure's order.", "The remaining notes are on the crystal's structure and ground state.", "The gap in r²SCAN is typically 20 to 30% too narrow, by our tests."], "caution": "Some of these results are doubtful; see the notes after them.", "structure": {"cell": {"a": 5.871, "c": 7.515}, "sites": [["Ba", "1a", 0, 0, 0], ["Ba", "2d", "1/3", "2/3", 0.3234], ["Sr", "1b", 0, 0, 0.5], ["Si", "2d", "1/3", "2/3", 0.7869], ["O", "2d", "1/3", "2/3", 1.0009], ["O", "6i", 0.1833, 0.8167, 0.7046]], "relaxed_in": "r²SCAN", "starting_structure": "a calculated one, made by putting other elements into a structure from the Materials Project or the Crystallography Open Database and relaxing it with the learned potential PET-OMat"}, "values": {"electronic_permittivity": 3.13, "refractive_index": 1.77, "principal_refractive_indices": [1.755, 1.755, 1.801], "birefringence": 0.047, "reflectance_below_the_gap": 0.077, "electronic_polarisability_Å3_per_formula_unit": 22.3, "electronic_permittivity_tensor": [[3.08, 0, 0], [0, 3.08, 0], [0, 0, 3.24]], "born_charges_e": [{"site": "Ba1", "mean": 2.7, "tensor": [[2.64, 0, 0], [0, 2.64, 0], [0, 0, 2.81]]}, {"site": "Ba2", "mean": 2.72, "tensor": [[2.56, 0, 0], [0, 2.56, 0], [0, 0, 3.04]]}, {"site": "Sr", "mean": 2.62, "tensor": [[2.52, 0, 0], [0, 2.52, 0], [0, 0, 2.81]]}, {"site": "Si", "mean": 3.03, "tensor": [[2.94, 0, 0], [0, 2.94, 0], [0, 0, 3.22]]}, {"site": "O1", "mean": -2.06, "tensor": [[-1.48, 0, 0], [0, -1.48, 0], [0, 0, -3.21]]}, {"site": "O2", "mean": -2.12, "tensor": [[-2.37, 0.29, -0.31], [0.29, -2.03, 0.18], [-0.28, 0.16, -1.95]]}]}, "ground_state": {"method": "r²SCAN", "program": "dft", "energy_above_hull_meV_per_atom": 43, "magnetic_order": "none"}, "notes_on_the_results": {"notes": ["The structure's stability wasn't tested in HSE06. In r²SCAN a vibration at Γ is imaginary, at 51i cm⁻¹."]}, "run_times": {"this_property": ["HSE06 single point (14 atoms, 18 k-points): 5 s on 16 vCPUs (Intel Xeon).", "HSE06 DFPT permittivity and Born charges with their ground state (14 atoms, 18 k-points, further k-points of its own for the field's response): 30 s on 16 vCPUs (Intel Xeon).", "Together these used 9.3 vCPU-minutes."]}}